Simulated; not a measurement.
{"formula": "LiCa2Ge3", "space_group": "Pnnm", "property": "relaxed structure and formation energy", "method": {"name": "r²SCAN", "program": "dft", "known_error": "On alloys and other crystals with few anions or none in our tests, it missed measured formation enthalpies by 0.05 eV per atom and volumes by 1.5% on average. Its competing phases and elements may have used any of our builds. Put on one zero, their energies agreed within 0.13 meV per atom in nine of ten, but about one magnetic run in fifty ended in another state."}, "notes": ["A learned potential took the relaxation's first steps, and DFT finished it. No distortion of lower symmetry was looked for, except any that an order of spins or orbitals brings, so the crystal may be unstable against one.", "The hull is built from a list of measured and predicted phases of these elements, in the same method. Most of those were relaxed by a learned potential and then loosely by DFT, which in a few left the potential's cell as it was.", "The states at the Fermi level are averaged over about 0.1 eV.", "A label such as Ca1 counts that element's sites, in the structure's order.", "The formation energy is relative to bcc Li, fcc Ca and diamond Ge."], "values": {"formation_energy_eV_per_atom": -0.653, "energy_above_hull_meV_per_atom": 0, "cohesive_energy_eV_per_atom": 3.55, "band_gap_eV": 0.0, "states_at_fermi_level_per_eV_per_atom": 0.17, "unenhanced_sommerfeld_coefficient_mJ_per_K2_per_mol_of_atoms": 0.39, "density_g_per_cm3": 3.78, "volume_Å3_per_atom": 22.32, "magnetic_order": "none", "dimensions_of_bonding": 3, "is_polar": false, "nearest_neighbours_Å": {"Ge–Ge": 2.44, "Li–Ge": 2.69, "Ca–Ge": 2.95}, "neighbours": {"Li": "5 Ge (2 at 2.69, 1 at 2.71 and 2 at 2.81 Å) and 7 Ca at 3.31 to 3.80 Å", "Ca1": "9 Ge at 3.15 to 3.38 Å, 4 Li (1 at 3.31, 1 at 3.77 and 2 at 3.80 Å) and 1 Ca at 3.80 Å", "Ca2": "7 Ge at 2.95 to 3.16 Å, 3 Li (2 at 3.37 and 1 at 3.40 Å) and 1 Ca at 3.54 Å", "Ge1": "2 Ge at 2.54 and 2.58 Å, 1 Li at 2.71 Å and 6 Ca (2 at 3.05, 2 at 3.16 and 2 at 3.17 Å)", "Ge2": "2 Ge at 2.47 and 2.54 Å, 2 Li at 2.69 Å and 5 Ca (2 at 3.01, 1 at 3.34 and 2 at 3.37 Å)", "Ge3": "2 Ge at 2.44 and 2.47 Å (114° apart), 2 Li at 2.81 Å and 5 Ca (1 at 2.95, 2 at 3.15 and 2 at 3.38 Å)"}, "lowest_mixture_of_other_formulas": [{"formula": "LiCaGe2", "space_group": "Pnma", "share_of_atoms": 0.667, "formation_energy_eV_per_atom": -0.579, "structure_is_from": "the Materials Project"}, {"formula": "CaGe", "space_group": "Cmcm", "share_of_atoms": 0.333, "formation_energy_eV_per_atom": -0.757, "structure_is_from": "the Materials Project"}], "energy_above_that_mixture_meV_per_atom": -15}, "measured": ["Measured at an unlisted temperature: a = 10.730 Å, b = 11.380 Å and c = 4.430 Å (Zeitschrift für Naturforschung B 26, 5, 1971; COD 7222877). The relaxed volume is 1.0% smaller. In the measured cell, the relaxed fractional coordinates put every atom within 0.06 Å of its measured place.", "Measured: volume 22.54 Å³/atom (diffraction)."], "structure": {"cell": {"a": 10.7, "b": 11.352, "c": 4.41}, "sites": [["Li", "4g", 0.1379, 0.2178, 0], ["Ca", "4g", 0.1782, 0.9287, 0], ["Ca", "4g", 0.4472, 0.1478, 0], ["Ge", "4g", 0.1107, 0.4555, 0], ["Ge", "4g", 0.2438, 0.6412, 0], ["Ge", "4g", 0.4715, 0.6043, 0]], "relaxed_in": "r²SCAN", "before_relaxation": {"source": "a measured one from the Crystallography Open Database", "space_group": "Pnnm", "cell": {"a": 10.73, "b": 11.38, "c": 4.43}, "sites": [["Li", "4g", 0.143, 0.219, 0], ["Ca", "4g", 0.179, 0.926, 0], ["Ca", "4g", 0.447, 0.147, 0], ["Ge", "4g", 0.112, 0.455, 0], ["Ge", "4g", 0.243, 0.642, 0], ["Ge", "4g", 0.472, 0.605, 0]]}}, "notes_on_the_results": {"notes": ["Learned potentials relaxed some other structures of this formula and put them higher, and DFT didn't calculate them, so one may still be lower. The nearest are in space groups Fddd and Fmmm, and are estimated to lie about 45 and 50 meV per atom higher.", "The relaxed crystal is itself among the listed phases, one from the Materials Project, and the Materials Project or the COD lists a sample in its space group.", "No moments survive from a start with parallel spins."]}, "run_times": {"relaxation_and_ground_state": ["The learned potential PET-MAD, first guess at the structure, which DFT may not use (24 atoms): 16 s on 4 vCPUs (AMD EPYC).", "r²SCAN single point (24 atoms, 20 k-points, spin-polarised): 64 s on 4 vCPUs (AMD EPYC).", "r²SCAN single point, 3 runs (24 atoms): from 10 s (72 k-points, light settings) to 24 s (192 k-points) on 16 vCPUs (AMD EPYC), summing to 54 s.", "r²SCAN relaxation (24 atoms, 84 k-points, 6 steps): 26 s on 16 vCPUs (AMD EPYC).", "r²SCAN single point with band energies (24 atoms, 84 k-points, bands at 111 k-points): 42 s on 16 vCPUs (AMD EPYC).", "Together these used 38 vCPU-minutes."]}}